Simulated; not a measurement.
{"formula": "Gd6SeO12", "space_group": "R-3", "property": "relaxed structure and formation energy", "method": {"name": "r²SCAN", "program": "dft", "known_error": "On oxides and halides in our tests, it missed measured formation enthalpies by 0.07 eV per atom and volumes by 1% on average. Its competing phases and elements may have used any of our builds. Put on one zero, their energies agreed within 0.13 meV per atom in nine of ten, but about one magnetic run in fifty ended in another state."}, "notes": ["A learned potential took the relaxation's first steps, and DFT finished it. No distortion of lower symmetry was looked for, except any that an order of spins or orbitals brings, so the crystal may be unstable against one.", "The hull is built from a list of measured and predicted phases of these elements, in the same method. Most of those were relaxed by a learned potential and then loosely by DFT, which in a few left the potential's cell as it was.", "A label such as O1 counts that element's sites, in the structure's order.", "Our list of phases has no other structure of this formula, so none was compared.", "The gap in r²SCAN is typically 20 to 30% too narrow, by our tests.", "r²SCAN can choose the wrong magnetic order, or give one to a crystal that really has none."], "structure": {"cell": {"a": 9.813, "c": 9.425}, "sites": [["Gd", "18f", 0.0467, 0.2562, 0.6465], ["Se", "3a", 0, 0, 0], ["O", "18f", 0.0356, 0.2272, 0.4042], ["O", "18f", 0.0429, 0.1747, 0.8934]], "relaxed_in": "r²SCAN", "before_relaxation": {"source": "a guess, made by putting other elements into another crystal's structure, and relaxing or resizing it with learned potentials", "space_group": "R-3", "cell": {"a": 9.816, "c": 9.426}, "sites": [["Gd", "18f", 0.0464, 0.2556, 0.6469], ["Se", "3a", 0, 0, 0], ["O", "18f", 0.0357, 0.227, 0.4041], ["O", "18f", 0.0418, 0.1746, 0.8933]]}}, "values": {"formation_energy_eV_per_atom": -3.127, "energy_above_hull_meV_per_atom": 21, "cohesive_energy_eV_per_atom": 6.32, "band_gap_eV": 2.46, "gap_is_direct": false, "least_direct_gap_eV": 2.55, "density_g_per_cm3": 7.7, "volume_Å3_per_atom": 13.79, "magnetic_order": "antiferromagnetic", "kind_of_order_is_decided_in_this_method": true, "net_moment_μB_per_formula_unit": 0.0, "dimensions_of_bonding": 3, "is_polar": false, "nearest_neighbours_Å": {"Se–O": 1.85, "Gd–O": 2.21}, "neighbours": {"Gd": "7 O at 2.21 to 2.64 Å", "Se": "6 O at 1.85 Å [SeO₆ octahedron, angles 87 to 93°]", "O1": "4 Gd at 2.21 to 2.31 Å", "O2": "1 Se at 1.85 Å and 3 Gd (1 at 2.45, 1 at 2.52 and 1 at 2.64 Å)"}, "shortest_distances_of_other_pairs_Å": {"Gd–Gd": 3.6}, "lowest_mixture_of_other_formulas": [{"formula": "Gd2O3", "space_group": "Ia-3", "share_of_atoms": 0.526, "formation_energy_eV_per_atom": -3.722, "structure_is_from": "the Materials Project"}, {"formula": "Gd2O2(SeO4)", "space_group": "C2/c", "share_of_atoms": 0.474, "formation_energy_eV_per_atom": -2.511, "structure_is_by_analogy": true}], "energy_above_that_mixture_meV_per_atom": 21}, "notes_on_the_results": {"notes": ["Through its 7 O, Gd shares edges with 8 Gd and 1 Se, and corners with 2 Gd and 1 Se. Through its 6 O, Se shares edges with 6 Gd, and corners with 6 Gd.", "The formation energy is relative to ferromagnetic hcp Gd, trigonal Se and O₂ molecules.", "The relaxed crystal is itself among the listed phases, one built by analogy with a form of Y₆TeO₁₂.", "The band gap is indirect, from a point near k = (0.37, −0.34, 0.3) to Γ. The least direct gap lies at a point near k = (0, 0, 0.1). Here k is in the reciprocal axes of the conventional cell."]}, "run_times": {"relaxation_and_ground_state": ["The learned potential PET-OMat, first guess at the structure, which DFT may not use (19 atoms): 10 s on 4 vCPUs (AMD EPYC).", "r²SCAN single point, 4 runs (19 atoms, spin-polarised): from 31 s to 39 s (both of those: 54 k-points, light settings) on 4 vCPUs (Intel Xeon), summing to 2.3 min.", "r²SCAN single point, 14 runs (spin-polarised): from 10 s (19 atoms, 54 k-points, light settings) to 65 s (19 atoms, 160 k-points) on 16 vCPUs, summing to 6.6 min.", "r²SCAN relaxation (19 atoms, 54 k-points, spin-polarised, 5 steps): 14 s on 16 vCPUs (Intel Xeon).", "r²SCAN single point with band energies, 3 runs (19 atoms, 160 k-points, spin-polarised): from 18 s (bands at 22 k-points) to 37 s (bands at 63 k-points) on 16 vCPUs, summing to 89 s.", "Together these used 2.4 vCPU-hours."]}}